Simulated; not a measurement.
{"formula": "Ac4PdO7", "space_group": "C2/m", "property": "effective masses", "method": {"name": "r²SCAN without spin–orbit coupling or phonons, as the bare bands' conductivity masses, averaged over each edge's carriers at 300 K", "program": "The DFT code and BoltzTraP2 26.3.1"}, "notes": ["A carrier's mass is the harmonic mean over directions.", "The distance to the next band is the least at one k-point, among the states within 0.1 eV of the edge.", "Spin–orbit coupling on its heavy atoms can change the masses markedly.", "Values are capped at 50 mₑ. A heavier mass is only rough, and the interpolation's noise can make it far too light.", "Coordinates of k are in the reciprocal axes of the conventional cell."], "caution": "Some of these results are doubtful; see the notes after them.", "values": {"electron_mass_mₑ": 0.49, "electron_masses_by_direction_mₑ": {"along b": 0.19, "at 6° from a": 1.1, "at 6° from the normal to the ab plane": 13}, "electron_density_of_states_mass_mₑ": 1.2, "effective_density_of_conduction_states_at_300_K_per_cm3": 3.2e+19, "conduction_bottom_at": "zone-boundary point k = (1, 0, −0.5)", "distance_to_the_next_conduction_band_eV": 3.69, "hole_mass_mₑ": 2.8, "hole_masses_by_direction_mₑ": {"along b": 1.3, "along c": 3.3, "normal to the bc plane": "over 50"}, "hole_density_of_states_mass_mₑ": 6.0, "effective_density_of_valence_states_at_300_K_per_cm3": 3.7e+20, "valence_top_at": "near k = (0.11, 0.48, 0)", "distance_to_the_next_valence_band_eV": 0.08}, "structure": {"cell": {"a": 13.926, "b": 4.163, "c": 9.623, "beta": 132.91}, "sites": [["Pd", "2a", 0, 0, 0], ["Ac", "4i", 0.2539, 0, 0.8454], ["Ac", "4i", 0.4173, 0, 0.6183], ["O", "2b", 0, 0.5, 0], ["O", "4i", 0.0855, 0, 0.8924], ["O", "4i", 0.2049, 0, 0.556], ["O", "4i", 0.3683, 0, 0.3036]], "relaxed_in": "r²SCAN", "starting_structure": "a calculated one from the Alexandria database"}, "ground_state": {"method": "r²SCAN", "program": "dft", "energy_above_hull_meV_per_atom": 0, "magnetic_order": "none"}, "notes_on_the_results": {"notes": ["Holes, whose edge lies at a point near k = (0.11, 0.48, 0): 1.34 mₑ along b, 3.26 along c and 80 normal to the bc plane, with a harmonic mean of 2.81. Their density-of-states mass, with all bands and valleys, is 6.04 mₑ. At the edge's own wavevector, the next band lies 0.20 eV lower. Among the states within 0.1 eV of the edge, that vertical distance falls to about 0.08 eV.", "The gap of these bands, 0.55 eV, is well under HSE06's with spin–orbit coupling, 1.90, so a light band's mass is probably too light.", "The remaining notes are on the crystal's structure and ground state.", "In our tests on compounds of Rh, Ir, Pd, Pt or Au with oxygen or a halogen, so narrow a gap in r²SCAN was typically 45 to 65% narrower than HSE06's, which may itself be too wide."], "on_the_method": {"known_error": "These bands' gap is far from HSE06's, which our tests don't cover, and a light band's mass can then be off by a factor of two or more."}}, "run_times": {"this_property": ["r²SCAN single point with band energies, 5 runs (12 atoms, 120 k-points): from 14 s (bands at 86 k-points) to 26 s (bands at 290 k-points) on 16 vCPUs (AMD EPYC), summing to 1.9 min.", "r²SCAN single point with band energies (12 atoms, 120 k-points, bands at 1 k-point): 30 s on 4 vCPUs (AMD EPYC).", "BoltzTraP2, band interpolation and Boltzmann transport (12 atoms, 4 bands, 593 irreducible k-points): 9 s on 4 vCPUs (AMD EPYC).", "Together these used 33 vCPU-minutes."]}}